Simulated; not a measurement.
{"what": "The passage of one Pt atom through monolayer 1H-MoS₂ with a 21.8° tilt boundary of pentagons and heptagons, with Mo–Mo bonds.", "series": ["Metals through monolayer 1H-MoS₂ with a 21.8° tilt boundary of pentagons and heptagons, with Mo–Mo bonds (the metal changes)", "Pt through openings in monolayer 1H-MoS₂ (the opening changes)"], "method": "Plane-wave PAW DFT in our DFT code, with a smooth cutoff about 570 eV, Gaussian smearing of 0.01 eV, a dipole correction and a search for lower electronic states at each minimum and top. Structures, and every value that names no other method, are from r²SCAN+rVV10 on Γ alone, at its own lattice constant. The values of HSE06+rVV10, rev-vdW-DF2, RPBE are single points at those structures, and not their own minima or saddles. HSE06's rVV10 has our DFT code's own fitted damping. RPBE has no dispersion. Each value under energies includes the change that r²SCAN+rVV10 gave on a Γ-centred 3×3 k-mesh. The periodic cell is neutral, with one guest, and the sheet free-standing, with no substrate, metal film or field. Energies are static, with no zero-point or thermal terms, and with collinear spin and no spin–orbit coupling.", "search": "The learned potential PET-MAD-S 1.6 proposed the structures: it dropped the atom on up to ten spots of each face (or of one, where they're alike) and put it at 16 random places in the sheet, all within 2.6 Å of the defect's middle, and relaxed 10 ways through, of which 1 had its minima relaxed in DFT. The minima and tops given here were then relaxed in r²SCAN+rVV10, with every atom free and the cell fixed, the tops by a climbing elastic band. The atom was also dropped into the widest channel in r²SCAN+rVV10 itself. The path is the lowest over all those hops, which may be joined through copies by symmetry. Hops that looked far lower than the highest weren't climbed. No path was tried on which the atom stays behind in place of one of the sheet's, so a lower route may exist.", "lab_check": "The barriers are unchecked, as we found no measured one for a metal's passage through a known opening. Against related measurements, mostly on supported sheets or bulk crystals, r²SCAN+rVV10 missed two of our marks. Taking a top under the free atom's energy plus 0.3 eV as passable, it gave 4 of 5 reported outcomes (3 of them inferred with DFT's help), but not the only one that was blocked, Au at bilayer silica. For K on graphene it gave a binding 46% (0.46 eV) stronger, and a height just over 7% lower, than those on graphite, against marks of 25% and 7%. It met our marks on 6 bond lengths in graphene's holes (1.2% off on average; 4 are EXAFS fits of N-doped carbon powders) and on adatoms' sites and magnetism (5 of 6 right, but not Co's site).", "known_errors": "The search can miss a lower path or minimum. A second one, with other random starts and twice the effort, moved 5 of 58 random cases' barriers by over 0.1 eV: one down by 0.4 eV (53%), and four up by 8 to 14%. Another learned potential led DFT to a barrier over 0.1 eV lower in 2 of 27 (by 4 to 5%), and to such a deeper minimum in 1 of 28 (by 7% of its binding). Cells about twice as large moved 10 barriers by 0.05 eV on average (1.5% of their mean, but 45% of the smallest), and their binding energies by up to 7%, though the cases that depend most on the k-mesh weren't among them. In 4 cases VASP, on the same structures, differed by up to 0.02 eV in the barrier (at most 8%) and up to 0.13 eV in the binding energy (29% of that one).", "definitions": "A minimum counts if the guest has pulled none of the sheet's atoms from its place and lies within 3.4 Å of the defect's axis, or else only where no other was found. A landing is the lowest such one that an atom dropped from that side relaxed into, which can lie within the sheet, or at which the proposed paths stopped at over 2.1 Å from the middle on that side, if the way from there has the same top. A barrier is the path's top over that landing, so it leaves out the energy to get away again afterwards. The binding energy is the free atom's and the empty sheet's, less that of the deepest minimum that counts, which needn't lie on the path. A height is over the sheet's middle plane, as that lies about the atom. The solid metal is fcc Pt.", "empty_sheet": {"cell": "Mo40S80", "unstrained_lattice_constant_A": 3.172, "faces_are_alike": true, "widest_straight_channel_radius_to_the_nuclei_A": 2.07, "cell_moment_muB": {"r²SCAN+rVV10": 0.0, "HSE06+rVV10": 0.0, "rev-vdW-DF2": 0.0, "RPBE": 0.0}, "highest_filled_and_lowest_empty_level_from_the_upper_vacuum_eV": {"r²SCAN+rVV10": [-5.43, -5.31], "HSE06+rVV10": [-5.77, -5.17]}, "about": "The cell holds two opposed boundaries, 10.5 Å apart, and its sides were relaxed before the guest came. The second has the other element's like bonds, and the levels can be its."}, "free_atom_moment_muB": {"r²SCAN+rVV10": 2.0, "HSE06+rVV10": 2.0, "rev-vdW-DF2": 2.0, "RPBE": 2.0}, "outcome": "In r²SCAN+rVV10 the opening holds the atom 2.3 eV more tightly than the perfect sheet does, so getting away costs more than passing.", "energies": {"barrier_from_above_eV": {"r²SCAN+rVV10": 1.6, "HSE06+rVV10": 1.36, "rev-vdW-DF2": 1.63, "RPBE": 1.75}, "binding_energy_eV": {"r²SCAN+rVV10": 5.4, "HSE06+rVV10": 5.28, "rev-vdW-DF2": 5.25, "RPBE": 4.03}, "top_over_the_free_atom_eV": {"r²SCAN+rVV10": -3.8, "HSE06+rVV10": -3.91, "rev-vdW-DF2": -3.61, "RPBE": -2.27}, "deepest_minimum_over_the_solid_metal_eV": {"r²SCAN+rVV10": 0.71}, "top_over_the_solid_metal_eV": {"r²SCAN+rVV10": 2.31}, "deepest_minimum_over_an_adatom_on_the_perfect_sheet_eV": {"r²SCAN+rVV10": -2.28, "HSE06+rVV10": -2.39, "rev-vdW-DF2": -2.16, "RPBE": -1.89}, "top_over_an_adatom_on_the_perfect_sheet_eV": {"r²SCAN+rVV10": -0.68, "HSE06+rVV10": -1.03, "rev-vdW-DF2": -0.53, "RPBE": -0.13}}, "agreement": {"barrier_from_above": "The 4 functionals span 0.39 eV (24% of r²SCAN+rVV10's value), and agree on the sign.", "binding_energy": "The 4 functionals span 1.37 eV (25% of r²SCAN+rVV10's value), and agree on the sign.", "top_over_the_free_atom": "The 4 functionals span 1.64 eV (43% of r²SCAN+rVV10's value), and agree on the sign."}, "rates": {"about": "log₁₀ of the passages a second of an atom at the upper landing, by Arrhenius's law with an assumed, and not calculated, attempt frequency of 10¹³ per second. It leaves out getting away on the far side, and the atom's leaving by easier ways.", "at_100_C": {"r²SCAN+rVV10": -8.6, "HSE06+rVV10": -5.4, "rev-vdW-DF2": -9.0, "RPBE": -10.6, "spread_in_decades": 5.3}, "at_400_C": {"r²SCAN+rVV10": 1.0, "HSE06+rVV10": 2.8, "rev-vdW-DF2": 0.8, "RPBE": -0.1, "spread_in_decades": 2.9}}, "landing_from_above": {"height_A": 1.23, "nearest_neighbours_A": {"S": [2.3, 2.47, 2.47], "Mo": [2.58, 2.58, 2.7, 2.7]}, "guest_hirshfeld_moment_muB": 0.0, "guest_bader_charge_e": -0.34, "largest_move_of_a_sheet_atom_A": 0.36, "cell_moment_muB": {"r²SCAN+rVV10": 0.0, "HSE06+rVV10": 0.0, "rev-vdW-DF2": 0.0, "RPBE": 0.0}, "highest_filled_and_lowest_empty_level_from_the_upper_vacuum_eV": {"r²SCAN+rVV10": [-5.38, -5.26], "HSE06+rVV10": [-5.69, -5.12]}}, "top_of_the_path": {"height_A": -0.13, "nearest_neighbours_A": {"S": [2.37, 2.37], "Mo": [2.48, 2.5, 2.5, 2.54]}, "guest_hirshfeld_moment_muB": 0.0, "guest_bader_charge_e": -0.42, "sheet_bonds_opened": ["Mo–S from 2.46 to 3.02 Å"], "largest_move_of_a_sheet_atom_A": 0.39, "cell_moment_muB": {"r²SCAN+rVV10": 0.0, "HSE06+rVV10": 0.0, "rev-vdW-DF2": 0.0, "RPBE": 0.0}, "highest_filled_and_lowest_empty_level_from_the_upper_vacuum_eV": {"r²SCAN+rVV10": [-5.45, -5.24], "HSE06+rVV10": [-5.79, -5.11]}, "energy_of_bending_the_sheet_alone_eV": 2.19}, "path": {"about": "From above to below, in r²SCAN+rVV10, without the finer mesh. Energies count from the landing from above, and the images' include the smearing's entropy.", "steps": [{"minimum_eV": 0.0, "height_A": 1.23, "nearest_neighbours_A": {"S": [2.3, 2.47, 2.47], "Mo": [2.58, 2.58, 2.7, 2.7]}}, {"hop": "climbed", "top_eV": 1.59, "images_height_A": [1.23, 1.0, 0.28, -0.13, -1.22], "images_eV": [0.0, 0.37, 1.57, 1.59, -0.01], "images_cell_moment_muB": [0.0, 0.0, 0.0, 0.0, 2.0]}, {"minimum_eV": 0.0, "height_A": -1.23, "nearest_neighbours_A": {"S": [2.3, 2.47, 2.47], "Mo": [2.58, 2.58, 2.7, 2.7]}}], "crosses_this_far_from_the_axis_A": 0.1}, "structures": {"about": "Cartesian positions in Å, from r²SCAN+rVV10, of the guest and of 24 of the sheet's atoms about its way.", "cell": [[16.932, 0.0, 0.0], [0.0, 20.971, 0.0], [0.0, 0.0, 17.0]], "empty": ["Mo 1.95 1.17 0.00", "S 0.56 2.29 1.57", "S 0.56 2.29 -1.57", "S -2.35 -3.32 1.53", "S -2.35 -3.32 -1.53", "S -4.81 -1.44 1.61", "S -4.81 -1.44 -1.61", "Mo -1.20 -1.83 0.00", "Mo -1.20 1.83 0.00", "S -2.35 3.32 1.53", "S -2.35 3.32 -1.53", "Mo -3.78 0.00 0.00", "S -1.87 0.00 1.51", "S -1.87 0.00 -1.51", "Mo 1.17 4.10 0.00", "S 3.65 1.44 1.61", "S 3.65 1.44 -1.61", "Mo 1.17 -4.10 0.00", "Mo 1.95 -1.17 0.00", "S 0.56 -2.29 1.58", "S 0.56 -2.29 -1.57", "S 3.65 -1.44 1.61", "S 3.65 -1.44 -1.61", "Mo 4.69 0.00 0.00"], "landing_from_above": ["Pt 0.13 0.00 1.36", "Mo 2.03 1.22 0.12", "S 0.57 2.41 1.71", "S 0.55 2.31 -1.43", "S -2.43 -3.42 1.62", "S -2.36 -3.34 -1.50", "S -4.88 -1.47 1.62", "S -4.80 -1.45 -1.60", "Mo -1.28 -1.96 0.15", "Mo -1.28 1.96 0.15", "S -2.43 3.42 1.62", "S -2.36 3.34 -1.50", "Mo -3.83 0.00 0.04", "S -2.13 0.00 1.75", "S -1.84 0.00 -1.32", "Mo 1.19 4.14 0.04", "S 3.75 1.48 1.67", "S 3.65 1.44 -1.59", "Mo 1.19 -4.14 0.04", "Mo 2.03 -1.22 0.11", "S 0.58 -2.41 1.71", "S 0.55 -2.31 -1.43", "S 3.75 -1.48 1.66", "S 3.65 -1.44 -1.59", "Mo 4.72 0.00 0.02"], "top_of_the_path": ["Pt -0.12 -0.03 -0.17", "Mo 2.01 1.27 -0.04", "S 0.55 2.48 1.50", "S 0.56 2.51 -1.58", "S -2.41 -3.53 1.60", "S -2.40 -3.54 -1.59", "S -4.76 -1.44 1.58", "S -4.78 -1.46 -1.62", "Mo -1.28 -2.22 0.00", "Mo -1.34 2.19 -0.05", "S -2.44 3.52 1.56", "S -2.46 3.56 -1.62", "Mo -3.81 0.04 -0.05", "S -1.87 0.09 1.42", "S -1.97 0.24 -1.62", "Mo 1.17 4.21 -0.02", "S 3.66 1.46 1.61", "S 3.69 1.47 -1.65", "Mo 1.20 -4.24 0.01", "Mo 2.02 -1.31 -0.01", "S 0.59 -2.53 1.55", "S 0.58 -2.53 -1.54", "S 3.69 -1.47 1.63", "S 3.69 -1.49 -1.63", "Mo 4.69 -0.01 -0.01"]}, "run_times": ["relaxation with r²SCAN+rVV10 in our DFT code (3 atoms): 6 s on 8 vCPUs (AMD EPYC).", "starting structures, relaxed by the learned potential PET-MAD-S 1.6 (120 atoms): 82 s on 4 vCPUs (AMD EPYC).", "relaxation with r²SCAN+rVV10 in our DFT code (120 atoms): 46 s on 16 vCPUs (AMD EPYC).", "r²SCAN+rVV10 relaxations in our DFT code, with searches for lower electronic states, 6 runs (120 to 121 atoms): 256 to 1,225 s each on 16 vCPUs (AMD EPYC).", "a search for resting places and paths, by the learned potential PET-MAD-S 1.6 (121 atoms): 2,293 s on 8 vCPUs (AMD EPYC).", "r²SCAN+rVV10 climbing elastic band in our DFT code, with a search for lower electronic states at its top (121 atoms): 8,100 s on 16 vCPUs (Intel Xeon).", "single points in our DFT code, with searches for lower electronic states, by r²SCAN+rVV10, rev-vdW-DF2, RPBE, 3 runs (120 to 121 atoms): 898 to 1,554 s each on 32 vCPUs (AMD EPYC, Intel Xeon).", "HSE06+rVV10 single point in our DFT code, started from r²SCAN+rVV10's, with searches for lower electronic states, 4 runs (1 to 121 atoms): 45 to 198 s each on one H200.", "single points in our DFT code, with searches for lower electronic states, by r²SCAN+rVV10 (120 atoms): 1,077 s on 16 vCPUs (Intel Xeon).", "single points in our DFT code, with searches for lower electronic states, by r²SCAN+rVV10, rev-vdW-DF2, RPBE (1 atoms): 229 s on 16 vCPUs (AMD EPYC).", "r²SCAN+rVV10 relaxation of the solid metal in our DFT code (1 atoms): 10 s on 8 vCPUs (AMD EPYC)."]}